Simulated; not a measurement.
{"step": "CHC(O)CHC(O)O* + O* → CC(O)CHC(O)O* + OH*", "face": "Rh(100)", "about": "Part of a network of reactions for the thermal atomic layer deposition of Rh on itself. The slab was cut from the crystal at rev-vdW-DF2's lattice (a = 3.811 Å), and is 7.6 Å thick, with its lowest 60% of atoms held. In rev-vdW-DF2 its surface energy is 14% above that of the lowest face that was tried, (111). In rev-vdW-DF2's tests of this slab with Cl, CO and an adatom, a finer k-mesh than the energies' moved an energy of adsorption by up to 0.01 eV (0.6%), a wider cell (where the site was the same) by 0.007 eV (0.4%), and more held layers by 0.02 eV (1.1%), where the percentages are of those energies' mean size.", "method": "Plane-wave PAW DFT in our DFT code. rev-vdW-DF2 made the structures and vibrations, from starts that learned potentials proposed, and r²SCAN+rVV10, optB88-vdW and RPBE are single points on those structures. optB88-vdW is close kin to rev-vdW-DF2, so their agreement shows little, and RPBE has no dispersion, so it binds large fragments too weakly. A star marks what is adsorbed. Each fragment is alone in its cell on a clean face, where a film that grows is crowded and rough. Energies are electronic, with no zero-point energy unless they say so. The slab is Rh80, with its lowest 48 atoms held, in a cell of 1.16 nm² by 25 Å, with a dipole correction. Its k-mesh is 2×2 shifted for structures and 3×3 for energies, which are extrapolated from a Gaussian smearing of 0.2 eV. Each energy had a search for lower electronic states. rev-vdW-DF2's also tested for a magnet, and the other methods have spin only where it found one. Wavenumbers are with the slab held still, so by the reduced mass the stretch of a bond to one of its atoms is too low, by up to about half where that atom is much the lighter. Reactants and products are each at their lowest found, and apart, from runs that aren't among those timed here. Atoms count as bonded within 1.22 times the sum of their covalent radii plus 0.1 Å, and hollows of different stacking aren't told apart.", "search": "The learned potential PET-MAD began 18 scans and 40 guesses with the bonds half made, and refined the lowest, which it also tried at 24 other places. Another learned potential climbed from 32 copies of the lowest tops. DFT tried 1 of the lowest paths, and a lower one may exist. Moves between sites and conformers are taken to be faster than the step. One calculator jumped between all these structures, which is the likely cause of any warning on its trajectory's energy.", "known_errors": ["Against 15 barriers of small molecules on Ru, Rh, Ir and NiAl, derived from measurements (three are those of functionals that match molecular beams, one of them RPBE), the mean absolute error was 0.41 eV (46% of the mean size) in rev-vdW-DF2, 0.50 (55%) in r²SCAN+rVV10, 0.35 (39%) in optB88-vdW and 0.16 (18%) in RPBE. On average rev-vdW-DF2 put the 7 from the gas 0.56 eV (77%) too low, the 5 splittings on the surface 0.29 eV (31%) too low and the 3 recombinations 0.28 eV (22%) too high. In rev-vdW-DF2, 29 differences between them of over 0.2 eV (0.87 on average) were 58% off, and 86% had the right sign. So rev-vdW-DF2 missed our pass mark (0.2 eV and 25%, with differences under 50% off and 85% right in sign). RPBE met it. Trends between faces are barely tested. No measured case had a halogen, a precursor or a large ligand, or was on Mo or a silicide.", "A random 162 steps were searched again on PET-MAD alone, about three times as hard and from another seed. In rev-vdW-DF2 its top was over 0.1 eV lower (about 14% of a typical barrier) in 24, and that much higher in 11. Only 10 of the lower ones were converged saddles that lead to the products, and those were at most 0.5 eV lower.", "As a test of the program alone, VASP made r²SCAN+rVV10 single points on the same structures for 1099 steps of smaller fragments without spin. Its barriers differed from our DFT code's by a mean 0.004 eV (0.6% of their mean size), and by at most 0.03."], "outcome": "The top is a saddle that was converged on DFT's forces, with a negative curvature along its mode. DFT relaxations from its two sides gave the structures before and after it. Those could stop at 0.05 eV/Å, so either may be a shelf and no true minimum.", "top_above_the_reactants_eV": {"rev-vdW-DF2": 1.07, "r²SCAN+rVV10": 1.17, "optB88-vdW": 1.11, "RPBE": 1.09, "range": "0.10 eV, 9% of their mean size (0.10 eV without RPBE)"}, "reaction_energy_eV": {"rev-vdW-DF2": -0.06, "r²SCAN+rVV10": 0.0, "optB88-vdW": -0.02, "RPBE": -0.37, "range": "0.37 eV, 329% of their mean size (0.06 eV without RPBE)", "signs": "too near zero to tell"}, "rates": {"about": "By transition-state theory, at kT/h over the highest in free energy of the top and the two sides, with no tunnelling, diffusion or count of equivalent paths. Where two fragments meet, a constant is per site, and is to be multiplied by both coverages. The adsorbate's atoms vibrate harmonically on a rigid slab, with imaginary modes and those under 50 cm⁻¹ raised to that, which understates the entropy of what is loosely bound.", "°C": [200, 300, 400], "forward": {"rev-vdW-DF2_zero_point_change_to_the_top_eV": -0.11, "rev-vdW-DF2_prefactor_over_the_top_at_300_°C_per_s": "3.6e+12", "log10_rate_constant_per_s": {"rev-vdW-DF2": [2.3, 4.1, 5.4], "r²SCAN+rVV10": [1.2, 3.2, 4.6], "optB88-vdW": [2.0, 3.8, 5.1], "RPBE": [2.1, 4.0, 5.3], "range": [1.1, 0.9, 0.8], "range_without_RPBE": [1.1, 0.9, 0.8]}}, "backward": {"rev-vdW-DF2_zero_point_change_to_the_top_eV": -0.13, "rev-vdW-DF2_prefactor_over_the_top_at_300_°C_per_s": "7.1e+11", "log10_rate_constant_per_s": {"rev-vdW-DF2": [1.1, 3.0, 4.3], "r²SCAN+rVV10": [0.7, 2.7, 4.0], "optB88-vdW": [1.2, 3.0, 4.3], "RPBE": [-2.3, 0.1, 1.9], "range": [3.5, 2.9, 2.4], "range_without_RPBE": [0.5, 0.3, 0.3]}}}, "in_rev-vdW-DF2": {"apart": {"CHC(O)CHC(O)O*": "C to 2 Rh (×2); O to 1 Rh (×2); C to 1 Rh; O to 2 Rh", "O*": "O to 4 Rh", "CC(O)CHC(O)O*": "C to 4 Rh; C to 1 Rh; O to 1 Rh; O to 2 Rh", "OH*": "O to 2 Rh"}, "along_the_path": {"before": {"eV_against_the_top_on_the_structures_mesh": -0.91, "parting_C1–H2_Å": 1.1, "forming_H2–O10_Å": 2.72, "bonded": "C to 2 Rh (×2); O to 1 Rh (×2); C to 1 Rh; O to 2 Rh (×2)"}, "top": {"eV_against_the_top_on_the_structures_mesh": 0.0, "parting_C1–H2_Å": 1.36, "forming_H2–O10_Å": 1.3, "bonded": "C to 2 Rh; O to 1 Rh (×2); C to 1 Rh; O to 2 Rh (×2)"}, "after": {"eV_against_the_top_on_the_structures_mesh": -1.05, "parting_C1–H2_Å": 3.27, "forming_H2–O10_Å": 0.98, "bonded": "C to 4 Rh; C to 2 Rh; O to 1 Rh (×2); C to 1 Rh; O to 2 Rh (×2)"}}, "at_the_top": {"bonds_to_the_slab_Å": {"C1–Rh(s)": [1.96, 1.99], "O4–Rh(s)": [2.09], "C5–Rh(s)": [2.16], "O8–Rh(s)": [2.14, 2.16], "O9–Rh(s)": [2.12], "O10–Rh(s)": [1.98, 1.99]}, "own_bonds_Å": {"C1–H2": 1.36, "C1–C3": 1.48, "C3–O4": 1.31, "C3–C5": 1.46, "C5–C7": 1.46, "C7–O8": 1.33, "C7–O9": 1.28}, "bader_charge_e": -1.81, "bader_charges_e": {"C1": -0.38, "C3": 0.7, "O4": -1.01, "C5": -0.09, "C7": 1.36, "O8": -1.02, "O9": -1.06, "O10": -0.82}, "work_function_eV": {"clean": 5.37, "with_it": 5.57}, "d_band_centre_of_the_bonded_atoms_when_clean_eV": -1.69, "largest_move_of_a_slab_atom_Å": 0.13, "wavenumbers_cm-1": "1608i 125 141 193 273 292 297 326 351 361 374 437 454 485 529 616 631 633 692 816 866 922 1034 1170 1179 1203 1277 1291 1374 3073", "structure_Å": "C1 0.00 0.00 1.41; H2 1.32 0.02 1.75; C3 -1.36 0.14 1.96; O4 -2.07 -0.95 2.13; C5 -2.03 1.42 2.17; H6 -2.97 1.40 2.73; C7 -1.42 2.74 1.98; O8 -0.13 2.83 1.65; O9 -2.11 3.81 2.14; O10 2.60 0.05 1.49; Rh(s) 0.26 1.43 0.06; Rh(s) 0.21 -1.35 0.01; Rh(s) -2.48 -1.33 0.12; Rh(s) -2.49 1.41 0.06; Rh(s) 0.30 4.18 0.04; Rh(s) -2.50 4.15 0.09; Rh(s) 2.95 1.43 0.11; Rh(s) 2.93 -1.33 0.10"}}, "run_times": ["a search for a fragment's poses with the learned potential PET-MAD (89 atoms): 733 s on 16 vCPUs (AMD EPYC).", "a search for a step's saddles with the learned potential PET-MAD (90 atoms): 842 s on 16 vCPUs (Intel Xeon).", "rev-vdW-DF2 search for a saddle and its ends in our DFT code, with the learned potential PET-MAD choosing the steps (90 atoms): 796 s on 16 vCPUs (Intel Xeon).", "rev-vdW-DF2 relaxation of a slab in our DFT code (80 atoms): 67 s on 16 vCPUs (Intel Xeon).", "rev-vdW-DF2 single point on a slab in our DFT code, with a search for lower electronic states, 3 runs (80 to 90 atoms): 36 to 542 s each on 16 vCPUs (AMD EPYC).", "r²SCAN+rVV10 single point on a slab in our DFT code, with a search for lower electronic states, 2 runs (80 to 90 atoms): 157 to 305 s each on 16 vCPUs (AMD EPYC, Intel Xeon).", "optB88-vdW single point on a slab in our DFT code, with a search for lower electronic states, 2 runs (80 to 90 atoms): 70 to 129 s each on 16 vCPUs (AMD EPYC, Intel Xeon).", "RPBE single point on a slab in our DFT code, with a search for lower electronic states, 2 runs (80 to 90 atoms): 114 to 153 s each on 16 vCPUs (Intel Xeon).", "searches for saddles and their ends with a learned potential, and not DFT (90 atoms): 6 s on one shared H100.", "rev-vdW-DF2 force constants of an adsorbate by finite differences in our DFT code, 2 runs (90 atoms): 719 to 790 s each on 16 vCPUs (AMD EPYC)."]}